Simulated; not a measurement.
{"formula": "FeIn2Te3Se", "space_group": "P1", "property": "magnetic ordering temperature, exchange couplings and magnons", "method": {"name": "r²SCAN+rVV10 fit to collinear orders' energies, with a classical Monte Carlo", "program": "The DFT code and UppASD 6.0.2", "known_error": "On insulators in our tests, it came within a quarter of the measured ordering temperature for 8 of 17, and was mostly too high."}, "notes": ["The couplings are from the energies of collinear orders, with the relaxed crystal held. 28 runs were made, in cells of up to 28 atoms. The k-meshes have 24 to 60 points.", "The Curie–Weiss temperature is much rougher than an ordering temperature, and can have the wrong sign where couplings compete.", "A coupling's neighbours are the number of such pairs that an atom of its first site has, on average.", "With the same couplings, quantum spins S would have mean-field and Curie–Weiss temperatures (S + 1)/S times as large as these classical ones.", "For Cr, Mn, Fe and Ni, r²SCAN's couplings are about 1.2 to 2.2 times too strong (judging by Alaei et al., arXiv:2504.15764). Classical spins order too low, which partly hides that in the temperature.", "The values leave out spin–orbit coupling.", "The remaining notes are on the crystal's structure and ground state.", "Without a U, the gap in r²SCAN+rVV10 of a compound with moments on an open d shell can be several times too narrow.", "r²SCAN+rVV10 can choose the wrong magnetic order, or give one to a crystal that really has none."], "caution": "Some of these results are doubtful; see the notes after them.", "structure": {"cell": {"a": 6.067, "b": 6.12, "c": 7.366, "alpha": 65.58, "beta": 65.7, "gamma": 89.4}, "sites": [["Fe", "1a", 0, 0, 0], ["In", "1a", 0.5169, 0.4737, 0.0131], ["In", "1a", 0.7634, 0.2353, 0.5243], ["Te", "1a", 0.1381, 0.0617, 0.2735], ["Te", "1a", 0.3569, 0.8518, 0.7466], ["Te", "1a", 0.6141, 0.6401, 0.2778], ["Se", "1a", 0.9127, 0.3695, 0.7579]], "relaxed_in": "r²SCAN+rVV10", "starting_structure": "a calculated one from the Open Quantum Materials Database"}, "values": {"neel_temperature_K": null, "mean_field_temperature_K": 39, "curie_weiss_temperature_K": -74, "model_keeps_the_order": true, "magnon_bandwidth_meV": 7.3, "fastest_magnon_speed_km_per_s": 6.2, "mean_spins_with_what_they_induce_μB": {"Fe": 4.0}, "chief_couplings": [{"pair": "Fe–Fe", "distance_Å": 6.07, "neighbours": 2, "spins": "parallel", "J_meV": -0.68}, {"pair": "Fe–Fe", "distance_Å": 6.12, "neighbours": 2, "spins": "opposed", "J_meV": -2.16}, {"pair": "Fe–Fe", "distance_Å": 7.37, "neighbours": 2, "spins": "opposed", "J_meV": -1.37}, {"pair": "Fe–Fe", "distance_Å": 7.37, "neighbours": 2, "spins": "parallel", "J_meV": -0.95}, {"pair": "Fe–Fe", "distance_Å": 7.37, "neighbours": 2, "spins": "parallel", "J_meV": -0.6}, {"pair": "Fe–Fe", "distance_Å": 7.43, "neighbours": 2, "spins": "opposed", "J_meV": -1.09}, {"pair": "Fe–Fe", "distance_Å": 8.57, "neighbours": 2, "spins": "opposed", "J_meV": -1.79}, {"pair": "Fe–Fe", "distance_Å": 8.66, "neighbours": 2, "spins": "opposed", "J_meV": -0.9}]}, "ground_state": {"method": "r²SCAN+rVV10", "program": "dft", "energy_above_hull_meV_per_atom": 51, "magnetic_order": "antiferromagnetic"}, "notes_on_the_results": {"notes": ["They are fitted to E = −Σ J e·e over pairs of unit vectors, so a positive J favours parallel spins. There are 8 couplings, out to 8.7 Å, which take in those of longer bonds. The fit misses the energies by 0.30 meV per spin, where those energies span 15 meV per spin. With only 7 of the couplings it misses by 0.85, so the others may be standing in for something else, and the results are rough.", "All of one atom's couplings add up to: Fe +10.1 meV. In such a sum each counts as positive where it favours this order. In the model, parallel spins lie 15 meV per spin above this order, with the structure held.", "In the model this order is stable against every small turn, so no spiral, canting or other order lies lower.", "In a classical Monte Carlo (UppASD) it orders at 27 K, against 39 K in mean field. In one direction the order has next to no stiffness, so the Monte Carlo's figure depends much on the shape of the sample that was simulated, and isn't given as a value.", "The magnons are from linear spin-wave theory without anisotropy. The long waves' speed in the slowest direction couldn't be settled."]}, "run_times": {"this_property": ["r²SCAN+rVV10 single point, 28 runs (spin-polarised): from 17 s (14 atoms, 50 k-points) to 76 s (28 atoms, 30 k-points) on 16 vCPUs (AMD EPYC), summing to 18 min.", "UppASD, classical Heisenberg Monte Carlo temperature scan with the model's ground state and spin waves (2 spins and 16 couplings per cell, supercells of some thousands of spins): 31 s on 16 vCPUs (AMD EPYC).", "Together these used 5.1 vCPU-hours."]}}